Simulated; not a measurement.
{"formula": "Sc5As2P2", "space_group": "Cmce", "property": "orbital make-up of the electronic states", "method": {"name": "r²SCAN, with Löwdin's projections of the states", "program": "our DFT code", "known_error": "In our tests on 61 crystals, our DFT code and VASP agreed within 0.05 eV on a centre and 1 point on a share nine times in ten, but another choice of orbitals often changes a share by 10 to 60% of itself, and typically moves a centre by 0.1 eV, or by 0.3 for an early metal's d and 0.7 for a metal's p."}, "notes": ["Our DFT code projects the states on free atoms' orbitals, made orthogonal by Löwdin's method, and our own script averages over energy, so counts and shares are approximate.", "A shell's centre is the mean energy of the middle 80% of its filled states, over all its element's atoms, and its marks are the means around their 10% and 90% points. Its count includes its share of the bonds, so a formally empty shell has one too.", "Energies are from the Fermi level, and states are counted down to −17 eV. A shell may have gaps between its marks, so its centre is a mean and needn't be a level. Weight in a distant band can pull a mark far out, and the centre too.", "Densities of states are of both spins, and are converged to about 5%, except beside narrow peaks and in dips. Those at the Fermi level are averaged over about 0.1 eV, so beside a steep edge they take in its tail.", "The rest of the states lies in shells that aren't named, such as most elements' outer s, or in no orbital, as between the atoms. Most metals' empty p shells aren't projected on, so their neighbours' counts and shares take in part of that weight.", "The d shell of Sc is wide enough to take in part of the neighbours' states, so its weight in the filled states and at the Fermi level can be too high."], "caution": "The crystal's structure or ground state is in some doubt; see the notes after the results.", "values": {"filled_shells": {"Sc 3d": {"electrons_per_atom": 1.9, "centre_eV": -2.58, "lower_mark_eV": null, "upper_mark_eV": -0.2}, "As 4s": {"electrons_per_atom": 1.6, "centre_eV": -11.39, "lower_mark_eV": -11.9, "upper_mark_eV": -10.2}, "As 4p": {"electrons_per_atom": 4.1, "centre_eV": -3.32, "lower_mark_eV": -5.0, "upper_mark_eV": -2.0}, "P 3p": {"electrons_per_atom": 4.0, "centre_eV": -3.89, "lower_mark_eV": -5.5, "upper_mark_eV": -2.1}}, "states_at_the_fermi_level_per_eV_per_atom": 0.72, "mean_states_per_eV_per_atom_in_ranges_from_the_fermi_level": {"−1.5 to 0 eV": 0.25, "−0.3 to 0 eV": 0.64, "0 to 0.3 eV": 0.63, "0 to 1.5 eV": 0.72}, "shares_at_the_fermi_level_percent": {"Sc 3d": 87, "P 3p": 3, "As 4p": 2, "the rest": 8}, "states_at_the_fermi_level_per_eV_per_atom_of_its_element": {"Sc 3d": 1.12, "As 4s": 0.006, "As 4p": 0.07, "P 3p": 0.083}}, "structure": {"cell": {"a": 13.343, "b": 7.132, "c": 7.14}, "sites": [["Sc", "4a", 0, 0, 0], ["Sc", "16g", 0.132, 0.1586, 0.3416], ["As", "8d", 0.2014, 0, 0], ["P", "8f", 0, 0.1455, 0.6435]], "relaxed_in": "r²SCAN", "starting_structure": "a calculated one from the Alexandria database"}, "ground_state": {"method": "r²SCAN", "program": "our DFT code", "energy_above_hull_meV_per_atom": 62, "magnetic_order": "ferromagnetic"}, "notes_on_the_results": {"notes": ["Part of Sc 3d lies far down, among the s bands, which pull its lower mark down to −7.5 eV, so that isn't given as a value.", "Within 1.5 eV of the Fermi level the density of states, per eV and atom and averaged over about 0.1 eV, is highest (0.90) at the upper end of that range. Within 1.5 eV of the Fermi level it is lowest (0.018) at −0.85 eV.", "The remaining notes are on the crystal's structure and ground state.", "DFT often gives a metal weak moments that the real one lacks, so this one's may not be real."]}, "run_times": {"this_property": ["Our DFT code, r²SCAN single point with density of states (18 atoms, 180 k-points, 1,089-point k-mesh for the density of states, spin-polarised): 85 s on 16 vCPUs (AMD EPYC)."]}}